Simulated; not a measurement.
{"formula": "BaSrMgAsP", "space_group": "Cmc2_1", "property": "effective masses", "method": {"name": "r²SCAN+rVV10 without spin–orbit coupling or phonons, as the bare bands' conductivity masses, averaged over each edge's carriers at 300 K", "program": "The DFT code and BoltzTraP2 26.3.1", "known_error": "In our tests against HSE06 with spin–orbit coupling, r²SCAN's mean masses were 8% off for the electrons of 12 semiconductors and 13% off for the holes of nine, which were mostly too light."}, "notes": ["A carrier's mass is the harmonic mean over directions.", "The distance to the next band is the least at one k-point, among the states within 0.1 eV of the edge.", "Coordinates of k are in the reciprocal axes of the conventional cell.", "The remaining notes are on the crystal's structure and ground state.", "The gap in r²SCAN+rVV10 is typically 20 to 30% too narrow, by our tests."], "structure": {"cell": {"a": 4.463, "b": 17.176, "c": 7.645}, "sites": [["Ba", "4a", 0, 0.2064, 0], ["Sr", "4a", 0, 0.0351, 0.3307], ["Mg", "4a", 0, 0.4073, 0.1768], ["As", "4a", 0, 0.442, 0.5344], ["P", "4a", 0, 0.1624, 0.5974]], "relaxed_in": "r²SCAN+rVV10", "starting_structure": "a calculated one from the Open Quantum Materials Database"}, "values": {"electron_mass_mₑ": 0.4, "electron_masses_by_direction_mₑ": {"along a": 0.19, "along c": 0.75, "along b": 0.97}, "electron_density_of_states_mass_mₑ": 0.5, "effective_density_of_conduction_states_at_300_K_per_cm3": 8.8e+18, "conduction_bottom_at": "zone-boundary point k = (0, 1, 0)", "distance_to_the_next_conduction_band_eV": 0.8, "hole_mass_mₑ": 0.9, "hole_masses_by_direction_mₑ": {"along a": 0.58, "along c": 1.2, "along b": 1.3}, "hole_density_of_states_mass_mₑ": 0.98, "effective_density_of_valence_states_at_300_K_per_cm3": 2.4e+19, "valence_top_at": "Γ", "distance_to_the_next_valence_band_eV": 0.04}, "ground_state": {"method": "r²SCAN+rVV10", "program": "dft", "energy_above_hull_meV_per_atom": 0, "magnetic_order": "none"}, "run_times": {"this_property": ["r²SCAN+rVV10 single point with band energies (10 atoms, 45 k-points, bands at 42 k-points): 16 s on 4 vCPUs (AMD EPYC).", "r²SCAN+rVV10 single point with band energies, 5 runs (10 atoms, 45 k-points): from 13 s (bands at 91 k-points) to 27 s (bands at 253 k-points) on 16 vCPUs (AMD EPYC), summing to 1.7 min.", "BoltzTraP2, band interpolation and Boltzmann transport (10 atoms, 6 bands, 484 irreducible k-points): 19 s on 4 vCPUs (AMD EPYC).", "Together these used 29 vCPU-minutes."]}}